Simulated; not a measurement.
{"formula": "AcCd5", "space_group": "P6/mmm", "property": "optical response and colour of a metal", "method": {"name": "r²SCAN", "program": "dft", "known_error": "In our tests on 21 metals, its reflectance near 633 nm missed the measured one by 4 percentage points in the median, but by 19 to 28 in copper, TiN and AuAl₂, and in an earlier test by 38 in VN."}, "notes": ["The spectrum is that of independent particles, without local fields or spin–orbit coupling. The free electrons' damping isn't calculated, but taken as 0.1 eV. The transitions between bands are smeared by 0.1 eV, and their lifetimes, which would smooth peaks and dips, are left out.", "A reflectance is a flat surface's at normal incidence, and the colour is that of its mirror reflection in daylight. They and ε are means over polarisations. The film is free-standing and has that mean ε, and the sunlight is AM1.5G. The sphere is far smaller than the wavelength, and a value for a range is a mean over photon energy. The dip is the lowest clear local minimum from 390 to 750 nm, and its place is only rough.", "The lowest plasmon is taken as the first energy at which ε₁ rises through zero with an ε₂ under 2, or under 5 if that zero is sharp. The strongest peak of energy loss can lie far higher. Over 8 eV ε₁ often grazes zero, so the plasmon can be many eV wide, and another zero could have counted. Its energy hasn't been tested against measurement."], "values": {"unscreened_plasma_energy_of_free_electrons_eV": 4.37, "least_unscreened_plasma_energy_over_polarisations_eV": 4.06, "polarisation_of_plasmon_and_onset": "along c", "lowest_plasmon_eV": 8.64, "interband_onset_eV": null, "reflectance_percent": {"450 nm": 68, "550 nm": 69, "633 nm": 64, "650 nm": 63}, "permittivity_at_633_nm": {"ε1": -6.0, "ε2": 30}, "dip_in_reflectance": {"wavelength_nm": 660, "reflectance_percent": 63}, "interband_ε2": {"0.5 eV": 51, "0.75 eV": 33, "1 eV": 40, "1.25 eV": 43, "1.5 eV": 37, "2 eV": 30, "3 eV": 11, "5 eV": 2.8}, "plasmonic_quality_−ε1/ε2_at_633_nm": 0.2, "colour_CIELAB": {"L*": 86, "a*": -3, "b*": -1, "C*": 3}, "sunlight_absorbed_by_an_opaque_piece_percent": 33, "daylight_through_a_10_nm_film_percent": 15, "width_of_hyperbolic_range_eV": 0.0, "absorption_of_a_small_sphere_in_water_um2_per_um3": {"400 to 700 nm": 12, "700 to 1350 nm": 3.7}, "mean_interband_ε2_from_800_to_2500_nm": 40}, "structure": {"cell": {"a": 6.05, "c": 4.764}, "sites": [["Ac", "1a", 0, 0, 0], ["Cd", "2c", "1/3", "2/3", 0], ["Cd", "3g", 0.5, 0, 0.5]], "relaxed_in": "r²SCAN", "starting_structure": "a calculated one from the Open Quantum Materials Database"}, "ground_state": {"method": "r²SCAN", "program": "dft", "energy_above_hull_meV_per_atom": 12, "magnetic_order": "none"}, "notes_on_the_results": {"notes": ["The free electrons' plasma energy is 4.37 eV (4.1 across c and 4.9 along c). The plasmon is given for light polarised along c, where the crystal conducts best. That polarisation's ε₁ first rises through zero at 0.80 eV, but with an ε₂ of 41 that is too damped to count as a plasmon. The lowest zero that is sharp, or has little loss, is the plasmon at 8.64 eV.", "Up to 8 eV, the mean ε₂ of the transitions between bands has a local peak of 45 at 1.2 eV. For light polarised along c, the ε₂ of the transitions between bands is already over 1 at 0.3 eV, the lowest energy that is looked at, so no onset is given. A clear window, in which it stays under 1 just above the plasmon, is looked for only where the plasmon lies under 5 eV.", "At 633 nm, by axis, ε is −9.4 + 30i across c and 0.72 + 29i along c. Depending on the polarisation, it reflects 66% across c and 59% along c, a contrast of 7 points.", "The absorption of a small sphere of it in water has no strong, clear peak between 0.5 and 5 eV, but rises to 179 μm² per μm³ by 5 eV. The sphere's plasmon needs ε₁ near −3.5 and a small ε₂.", "From 1.10 eV to 1.38 eV, ε₁ is negative for one polarisation and positive for another, and that is the widest of several such stretches. But to count as hyperbolic it has to be larger in size than ε₂ in both, and no such range is 0.05 eV wide. Within that stretch it comes nearest at 1.18 eV, where ε is 6.1 + 43i across c and −7.5 + 51i along c.", "The remaining notes are on the crystal's structure and ground state.", "The crystal's relaxation began in space group P-62m with 6 atoms in the primitive cell, and ended within 0.03 Å of the higher symmetry of space group P6/mmm."]}, "run_times": {"this_property": ["r²SCAN single point with independent-particle optics (6 atoms, 441 k-points, 55 empty bands, k·p interpolation between the k-points): 19 min on 4 vCPUs (AMD EPYC)."]}}